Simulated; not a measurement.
{"formula": "Ba2YTaO6", "space_group": "I4/m", "property": "point defect", "of": {"defect": "Ta vacancy"}, "method": {"name": "r²SCAN supercell at one k-point, searched from several starting structures in PBEsol, corrected for its size, and set against HSE06's band edges", "program": "VASP 6.6.1, with our DFT code for the band edges and the permittivity, and pydefect 0.10.1 for the correction"}, "notes": ["Charges from +3 to −5 were calculated, in a supercell of 60 atoms whose images lie 10.3 Å apart. There, at one mean-value k-point, away from Γ, VASP relaxed 71 defect structures with PBEsol, and then, with r²SCAN, the best at each charge that the defect held. A relaxation stops, often at its first step in the second functional, once it is predicted to gain under 4 meV more in the first or 8 meV in the second, and that gain is counted. One that runs out of steps may have up to 50 meV left. The size correction (after Kumagai and Oba) uses a static permittivity of 34 to 36 by axis.", "The remaining notes are on the crystal's structure and ground state.", "In a wide-gap oxide of Ti, V, Nb, Ta, Mo or W, the gap in r²SCAN is typically 0 to 15% below the measured edge of absorption, by our tests."], "caution": "Some of these results are doubtful; see the notes after them.", "values": {"host_band_gap_eV": 5.06, "stable_charges": [3, -1, -5], "further_charges_may_be_stable": true, "transition_levels": [{"charges": "+3/-1", "above_valence_band_eV": 1.68, "below_conduction_band_eV": 3.38}, {"charges": "-1/-5", "above_valence_band_eV": 2.11, "below_conduction_band_eV": 2.95}], "formation_energy_with_fermi_level_at_valence_band_top_eV": {"+3": 1.61, "+2": 3.41, "+1": 5.02, "0": 6.77, "-1": 8.33, "-2": 10.75, "-3": 12.79, "-5": 16.78}, "formation_energy_with_fermi_level_in_mid_gap_eV": 4.12, "growth_for_these_energies": {"favours_the_defect": "most", "chemical_potentials_from_elements_at_0_K_eV": {"Ta": -11.2}, "in_equilibrium_with": ["O₂ gas at 1000 K and 1 bar", "solid BaO from the Materials Project", "solid BaY₂O₄ from the Materials Project"]}, "opposite_growth": {"chemical_potentials_from_elements_at_0_K_eV": {"Ta": 0.0}, "in_equilibrium_with": ["elemental Ta"], "adds_to_formation_energy_eV": 11.2}, "capture_of_a_carrier": {"charge_before": -1, "captures": "electron", "zero_phonon_line_eV": 2.64, "relaxation_energy_eV": 2.77, "mean_phonon_energy_meV": 44, "huang_rhys_factor": 63.4, "classical_barrier_to_nonradiative_capture_eV": 0.0, "emission_peak_if_radiative_eV": null, "emission_width_at_300_K_eV": null}}, "structure": {"cell": {"a": 5.965, "c": 8.48}, "sites": [["Ba", "4d", 0, 0.5, 0.25], ["Y", "2a", 0, 0, 0], ["Ta", "2b", 0, 0, 0.5], ["O", "4e", 0, 0, 0.2645], ["O", "8h", 0.2394, 0.29, 0]], "relaxed_in": "r²SCAN", "starting_structure": "a calculated one from the Materials Project"}, "ground_state": {"method": "r²SCAN", "program": "our DFT code", "energy_above_hull_meV_per_atom": 0, "magnetic_order": "none"}, "notes_on_the_results": {"notes": ["Aligned by the mean electrostatic potential, HSE06's valence-band top lies 0.73 eV below r²SCAN's, and its conduction-band bottom 0.28 eV above r²SCAN's, whose gap is 4.05 eV with the supercell's settings. These values leave out spin–orbit coupling, which narrows the ground state's gap by 0.07 eV. Unless it is said below, a deep level stays put while those edges move, so its depth changes by that edge's shift.", "The level (+3/−1) takes more than one electron at once (negative U), and there the charge +2 lies 0.12 eV higher, +1 lies 0.05 eV higher and 0 lies 0.12 eV higher. The level (−1/−5) takes more than one electron at once (negative U), and there the charge −2 lies 0.31 eV higher, −3 lies 0.24 eV higher and −4 lies 0.02 eV higher with its hole self-trapped (and its self-interaction taken out).", "At a charge of −5, its 6 nearest O (at first 2.00 Å away) move about 0.25 Å outwards. At a charge of −1, one O atom nearby moves 1.7 Å, and then has 2 O at 1.45 to 1.49 Å. At a charge of +3, one O atom nearby moves 1.6 Å, and then has 2 O at 1.46 Å, while one other O atom moves 1.6 Å, and 6 atoms have between them formed 4 O–O bonds of 1.46 Å.", "At a charge of +1 it or the atoms near it can rearrange, but the best such structure that was found misses being stable by 0.05 eV where it comes nearest: one O atom nearby moves 1.5 Å towards the site, and then has 2 O at 1.46 to 1.49 Å, while 2 other O atoms move 0.8 Å, and 5 atoms have between them formed 3 O–O bonds of 1.46 to 1.51 Å.", "At a charge of −1 the defect can capture an electron from the conduction-band bottom, which frees 2.64 eV. The atoms then move, by 8.7 amu^½ Å in mass-weighted distance, and give 2.77 eV to phonons, which is more than that, so it gives off no light. Of that relaxation, 0.29 eV is the correction for the cell's size, mostly for the ions' polarisation beyond it. The motion and its forces are only those within the cell. By the forces that set off that motion, the phonons' mean energy is 44 meV, and so the Huang–Rhys factor is 63. The two states' parabolas cross 0.00 eV up, which is the classical barrier to capture without light. Any error in HSE06's gap passes into these energies. This capture is at the level (−1/−2), 2.42 eV above the valence-band top and 2.64 eV below the conduction-band bottom. That isn't among the levels above, since the state at a charge of −2 misses being stable by 0.31 eV where it comes nearest. In that state, with one unpaired electron and 76% of the atoms' spin on two O, one O atom nearby moves 1.0 Å, and then has 1 O at 1.37 Å, while one other O atom moves 0.7 Å. Stiff modes rule the phonons' mean energy, so the Huang–Rhys factor is a lower bound. In our tests in GaN, this method's emission peaks were 0.15 to 0.9 eV too low.", "At a charge of 0, −1 and −3 at least one starting structure didn't settle, or rearranged the whole cell, and is left out. At a charge of −3 or above, the vacancy's holes can bond the anions around it in many ways. So further starting structures brought those anions together, or moved one towards the empty site. The most promising new structures, if any, were also relaxed in r²SCAN, and count where it finds them clearly lower. A still lower one isn't ruled out. At a charge of −5 the correction for the cell's size is 3.0 eV. It takes the charge as a point, and hasn't been tested here at so high a charge, so what rests on that state is less sure than usual.", "With the Fermi level at the valence-band top, the formation energy is 14.69 eV at a charge of −4. By these runs that charge is never stable.", "O₂ is taken as no richer than at 1000 K and 1 bar, and all else is at 0 K. With the Fermi level less than 1.71 eV below the conduction-band bottom its energy is below zero, so it would form until it had pushed the Fermi level back.", "The size correction reaches 3.0 eV, so the energy at a charge of −5 is less sure. Only the nearest neighbours are listed, so longer bonds may be left out. In such a compound of Ta, HSE06's gap may be too wide as well as too narrow, and the levels' depths err with it. The edges' error also passes into the formation energies of charged states, and of those with a shallow or localised carrier."], "on_the_method": {"known_error": "This sort of defect wasn't checked systematically, but donors' levels deeper than 0.1 eV were 0.4 eV from measured ones on average, and anion vacancies' 0.6 eV; formation energies were 0.5 eV off for Schottky and Frenkel pairs, nearly all in halides, and a like calculation of neutral oxygen vacancies was 0.8 eV off."}}, "run_times": {"this_property": ["Our DFT code, HSE06 single point with band energies (10 atoms, 4×4×4 k-mesh, bands at 2 k-points): 33 s on 16 vCPUs (Intel Xeon).", "Our DFT code, r²SCAN single point with band energies (10 atoms, 5×5×5 k-mesh, bands at 4 k-points): 14 s on 4 vCPUs (Intel Xeon).", "Our DFT code, r²SCAN DFPT Γ-point phonons, permittivity and Born charges with their ground state (10 atoms, 4×4×4 k-mesh, further k-points of its own for the field's response): 20 s on 16 vCPUs (AMD EPYC).", "pydefect, finite-size charge corrections, 91 runs: 1 to 4 s each on 4 vCPUs, summing to 3.5 min.", "Its runs, timed or not, include those on the perfect crystal, and any on an element, but not those behind its hull of competing phases."]}}